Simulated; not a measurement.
{"material": "ZnO with Li on 16.7% of the cation sites and Ga on 16.7% of the cation sites, stress-free", "wanted": "its permittivity, stiffness and piezoelectric constants", "series": ["ZnO with 8 Li on cation sites and 8 X on cation sites, in a cell of 48 formula units, stress-free: the element X changes", "ZnO with n Li on cation sites and n Ga on cation sites, in a cell of 48 formula units, stress-free: the number n changes"], "method": "Plane-wave PAW DFT in our DFT code, at 0 K, in a neutral periodic cell of 48 formula units, Zn32Li8Ga8O48, with a smooth cutoff centred at 570 eV (510 in HSE06). Structures were searched with the learned potential PET-MAD, and relaxed on the forces of r²SCAN+rVV10. The cations are in one fixed quasi-random arrangement. The cell's a and c are relaxed, and it keeps its hexagonal shape. Values in r²SCAN, PBEsol, LDA and HSE06 are each relaxed again in that functional, on its own lattice. Gaps are between the last filled and the first empty level on four k-points that include Γ, after a search for lower electronic states. Optical permittivities and Born charges are by perturbation theory, on k-points that our DFT code refines. The ions' harmonic response, the stiffness and the Berry phases are by finite differences on a shifted 2×2×2 k-mesh, and in HSE06 on those four points.", "definitions": "Permittivities are relative and at fixed strain, stiffnesses are at fixed field, and piezoelectric constants are the proper ones. All are those of one domain, with no part from moving walls, hopping defects or a change of phase. Axis 3 is c, from a cation to the anion that it bonds along c, and the tensors are averaged about it. d33f = e33/C33 and e31f = e31 − e33·C13/C33 are a clamped film's, kt² = e33²/(e33² + ε₀·ε33·C33), and the sound speed is the longitudinal one at open circuit. The effective polar frequency is that at which one vibration with all the Born charges' strength would give the ions' part of the permittivity. The shifts are means along axis 3, for a field or a strain along it, and linearity is tested only there. Coordinations are Hoppe's effective ones.", "known_errors": ["Mean errors of r²SCAN+rVV10 against measurements at room temperature, with marks that were set beforehand: undoped wurtzites' stiffness, 5% on 15 values (mark 10%); undoped wurtzites' piezoelectric constants, 17% on 6 values (mark 20%); undoped wurtzites' static permittivity, 8% on 5 values (mark 15%); d33 in wurtzite alloys other than AlScN, 57% on 4 values (mark 30%), which misses; their gain in d33, 37% on 6 changes with doping (mark 50%); wurtzites' optical permittivity, 12% on 11 values (mark 10%) and 37% on 5 changes with doping (mark 50%), which misses.", "For ZnO and its alloys alone, the sizes were off by these amounts: static permittivity +12 to +18% (2 values); constants e +9 to +43% (3 values); constants d +71 to +122% (2 values); stiffness −19 to +14% (5 values); optical permittivity +13 to +20% (7 values).", "Most alloys' measured values are films' or resonators', and laboratories differ by up to about half, so that error may not all be the method's. Strained films, GaN's piezoelectric constants and hosts other than AlN, GaN and ZnO weren't checked against measurements.", "Against denser k-meshes, in three alloys, the semilocal permittivities, stiffnesses and e33 moved by 0.2% at most, and the shears' e by under 2%.", "In 8 polar cells VASP, along our DFT code's patterns of shifts, differed on average by 12.6% in the ions' part of ε33, 1.2% in e33 and 0.3% in C33.", "In 12 nitride alloys, the standard deviation between two or three quasi-random arrangements was 0 to 8% in e33, 1 to 12% in d33f and 0 to 5% in ε33."], "phases": {"wurtzite": {"static_permittivity_33": {"r²SCAN+rVV10": 9.48, "r²SCAN": 9.59, "PBEsol": 10.55, "LDA": 9.94, "HSE06": 9.24}, "static_permittivity_11": {"r²SCAN+rVV10": 8.78, "r²SCAN": 8.89, "PBEsol": 9.79, "LDA": 9.26, "HSE06": 8.5}, "optical_permittivity_33": {"r²SCAN+rVV10": 4.09, "r²SCAN": 4.05, "PBEsol": 4.76, "LDA": 4.64, "HSE06": 3.57}, "optical_permittivity_11": {"r²SCAN+rVV10": 4.0, "r²SCAN": 3.96, "PBEsol": 4.65, "LDA": 4.53, "HSE06": 3.51}, "e33_C_per_m2": {"r²SCAN+rVV10": 1.33, "r²SCAN": 1.24, "PBEsol": 1.22, "LDA": 1.33, "HSE06": 1.11}, "e31_C_per_m2": {"r²SCAN+rVV10": -0.59, "r²SCAN": -0.55, "PBEsol": -0.55, "LDA": -0.6, "HSE06": -0.47}, "e15_C_per_m2": {"r²SCAN+rVV10": -0.51, "r²SCAN": -0.47, "PBEsol": -0.47, "LDA": -0.52, "HSE06": -0.41}, "d33_pm_per_V": {"r²SCAN+rVV10": 13.7, "r²SCAN": 12.4, "PBEsol": 12.7, "LDA": 13.1, "HSE06": 10.7}, "d31_pm_per_V": {"r²SCAN+rVV10": -6.4, "r²SCAN": -5.8, "PBEsol": -6.0, "LDA": -6.2, "HSE06": -4.8}, "d15_pm_per_V": {"r²SCAN+rVV10": -13.6, "r²SCAN": -12.1, "PBEsol": -12.9, "LDA": -13.5, "HSE06": -9.5}, "d33f_pm_per_V": {"r²SCAN+rVV10": 7.36, "r²SCAN": 6.94, "PBEsol": 7.04, "LDA": 7.0, "HSE06": 6.36}, "e31f_C_per_m2": {"r²SCAN+rVV10": -1.25, "r²SCAN": -1.14, "PBEsol": -1.13, "LDA": -1.26, "HSE06": -0.97}, "thickness_coupling_kt2_percent": {"r²SCAN+rVV10": 10.5, "r²SCAN": 9.2, "PBEsol": 8.4, "LDA": 9.6, "HSE06": 8.0}, "C33_GPa": {"r²SCAN+rVV10": 181, "r²SCAN": 179, "PBEsol": 174, "LDA": 190, "HSE06": 175}, "C11_GPa": {"r²SCAN+rVV10": 181, "r²SCAN": 179, "PBEsol": 172, "LDA": 187, "HSE06": 180}, "C12_GPa": {"r²SCAN+rVV10": 102, "r²SCAN": 97, "PBEsol": 94, "LDA": 106, "HSE06": 91}, "C13_GPa": {"r²SCAN+rVV10": 90, "r²SCAN": 85, "PBEsol": 82, "LDA": 93, "HSE06": 78}, "C44_GPa": {"r²SCAN+rVV10": 38, "r²SCAN": 39, "PBEsol": 37, "LDA": 38, "HSE06": 43}, "sound_speed_along_c_km_per_s": {"r²SCAN+rVV10": 6.18, "r²SCAN": 6.14, "PBEsol": 6.02, "LDA": 6.21, "HSE06": 6.07}, "gap_eV": {"r²SCAN+rVV10": 1.04, "r²SCAN": 1.08, "PBEsol": 0.6, "LDA": 0.66, "HSE06": 2.26}, "lattice_constants_A": {"r²SCAN+rVV10": [3.203, 5.126], "r²SCAN": [3.214, 5.144], "PBEsol": [3.21, 5.148], "LDA": [3.167, 5.083], "HSE06": [3.228, 5.156]}, "what_explains_them_in_r²SCAN+rVV10": {"c_over_a": 1.601, "mean_u": 0.3808, "least_and_most_buckling_of_a_column_A": [0.53, 0.68], "volume_per_cation_site_A3": 22.77, "density_g_per_cm3": 5.278, "by_element": {"Zn": {"coordination": 3.8, "bond_A": 1.958, "bader_charge_e": 1.28, "born_charge_11_33_e": [2.04, 2.09], "shift_against_O_pm_per_MV_per_cm": 0.35, "shift_against_O_pm_per_percent_of_strain": 1.38}, "Li": {"coordination": 3.8, "bond_A": 1.942, "bader_charge_e": 0.89, "born_charge_11_33_e": [1.02, 1.05], "shift_against_O_pm_per_MV_per_cm": 0.26, "shift_against_O_pm_per_percent_of_strain": 0.93}, "Ga": {"coordination": 3.9, "bond_A": 1.858, "bader_charge_e": 1.91, "born_charge_11_33_e": [2.76, 2.85], "shift_against_O_pm_per_MV_per_cm": 0.32, "shift_against_O_pm_per_percent_of_strain": 1.07}, "O": {"coordination": 3.8, "bond_A": 1.937, "bader_charge_e": -1.32, "born_charge_11_33_e": [-1.99, -2.05]}}, "effective_polar_frequency_11_33_per_cm": [391, 378], "ions'_part_of_the_permittivity_33": {"linear": 5.38, "between fields of ±1 MV/cm": 5.38}, "with_the_ions_clamped": {"e33_C_per_m2": -0.54, "C33_GPa": 312}, "ions'_part_of_e33_C_per_m2": {"linear": 1.87, "between strains of ±0.5%": 1.88}}}}, "changes": {"from": "ZnO, stress-free", "the wurtzite phase's static permittivity along c": {"r²SCAN+rVV10": -0.04, "r²SCAN": -0.06, "PBEsol": -0.31, "LDA": -0.17, "HSE06": 0.2, "methods_agree_on_the_sign": "no"}, "the wurtzite phase's e33, in C/m²": {"r²SCAN+rVV10": 0.0, "r²SCAN": -0.02, "PBEsol": -0.03, "LDA": 0.01, "HSE06": -0.05, "methods_agree_on_the_sign": "too close to tell"}, "the wurtzite phase's d33 with its plane clamped, in pm/V": {"r²SCAN+rVV10": 1.41, "r²SCAN": 1.23, "PBEsol": 1.29, "LDA": 1.49, "HSE06": 1.06, "methods_agree_on_the_sign": "yes"}, "the wurtzite phase's thickness coupling kt², in %": {"r²SCAN+rVV10": 1.9, "r²SCAN": 1.4, "PBEsol": 1.5, "LDA": 2.1, "HSE06": 0.9, "methods_agree_on_the_sign": "yes"}, "the wurtzite phase's C33, in GPa": {"r²SCAN+rVV10": -42, "r²SCAN": -42, "PBEsol": -43, "LDA": -49, "HSE06": -44, "methods_agree_on_the_sign": "yes"}}, "r²SCAN+rVV10_structure_of_the_wurtzite_phase": {"cell_A": [[9.608, 0.0, 0.0], [0.0, 11.094, 0.0], [0.0, 0.0, 10.252]], "fractional_positions": {"Zn": "0.9936 0.9935 0.9960; 0.1718 0.2436 0.0001; 0.0068 0.1675 0.2482; 0.9997 0.9987 0.5016; 0.1749 0.2443 0.5025; 0.0070 0.1630 0.7480; 0.1758 0.4138 0.7478; 0.9978 0.6698 0.2516; 0.1711 0.9263 0.2508; 0.0053 0.4966 0.5083; 0.9996 0.6695 0.7532; 0.1785 0.9245 0.7470; 0.3281 0.1644 0.2428; 0.4916 0.4105 0.2499; 0.4914 0.2412 0.5147; 0.3358 0.4998 0.9971; 0.5062 0.7602 0.9841; 0.4979 0.9272 0.2396; 0.5059 0.7637 0.5121; 0.4917 0.9252 0.7554; 0.8339 0.2422 0.9960; 0.6626 0.1634 0.2463; 0.6598 0.0010 0.4957; 0.8329 0.2439 0.5044; 0.6577 0.1656 0.7470; 0.8311 0.4138 0.7496; 0.6633 0.4979 0.9915; 0.8285 0.9195 0.2424; 0.6630 0.4982 0.5123; 0.8310 0.7550 0.5045; 0.6627 0.6679 0.7579; 0.8275 0.9178 0.7617", "Li": "0.1699 0.4132 0.2535; 0.3365 0.0025 0.9917; 0.3382 0.0031 0.4989; 0.3362 0.1654 0.7462; 0.4987 0.4170 0.7489; 0.3384 0.6676 0.7503; 0.6650 0.9961 0.9958; 0.8264 0.7546 0.0011", "Ga": "0.0029 0.4998 0.0026; 0.1733 0.7513 0.9950; 0.1657 0.7530 0.5078; 0.4961 0.2452 0.9878; 0.3345 0.6632 0.2491; 0.3310 0.4962 0.5085; 0.8353 0.4162 0.2519; 0.6675 0.6663 0.2506", "O": "0.0003 0.9992 0.1910; 0.1649 0.2569 0.1888; 0.0010 0.1667 0.4394; 0.1744 0.4223 0.4425; 0.9991 0.9950 0.6911; 0.1666 0.2515 0.6903; 0.0018 0.1646 0.9418; 0.1599 0.4218 0.9452; 0.9902 0.4997 0.1871; 0.1756 0.7428 0.1851; 0.0091 0.6685 0.4433; 0.1643 0.9037 0.4389; 0.0007 0.5007 0.6974; 0.1671 0.7481 0.6850; 0.0131 0.6610 0.9524; 0.1637 0.9052 0.9410; 0.3302 0.9993 0.1798; 0.5007 0.2526 0.1751; 0.3359 0.1680 0.4301; 0.4911 0.4261 0.4400; 0.3343 0.0036 0.6810; 0.4998 0.2569 0.6962; 0.3383 0.1712 0.9391; 0.4985 0.4099 0.9478; 0.3323 0.5075 0.1936; 0.4997 0.7363 0.1978; 0.3219 0.6625 0.4351; 0.4993 0.9141 0.4284; 0.3334 0.5061 0.6839; 0.5001 0.7505 0.6940; 0.3295 0.6684 0.9475; 0.4983 0.9215 0.9433; 0.6671 0.0024 0.1845; 0.8323 0.2607 0.1925; 0.6640 0.1730 0.4361; 0.8354 0.4202 0.4328; 0.6678 0.9998 0.6851; 0.8351 0.2482 0.6934; 0.6614 0.1742 0.9422; 0.8439 0.4205 0.9491; 0.6734 0.5012 0.1995; 0.8253 0.7430 0.1965; 0.6658 0.6638 0.4325; 0.8325 0.9163 0.4358; 0.6688 0.5009 0.6967; 0.8333 0.7478 0.6918; 0.6678 0.6630 0.9506; 0.8303 0.9123 0.9465"}}, "run_times": ["one phase's search with PET-MAD, and its r²SCAN+rVV10 relaxations in our DFT code, 2 runs (96 atoms): 132 to 276 s each on 8 vCPUs (Intel Xeon).", "r²SCAN+rVV10 relaxations and responses to fields and strains, for 1 phase, in our DFT code (96 atoms): 3,224 s on 16 vCPUs (AMD EPYC).", "the phases relaxed again in r²SCAN, in our DFT code, with steps from PET-MAD (96 atoms): 85 s on 8 vCPUs (Intel Xeon).", "r²SCAN relaxations and responses to fields and strains, for 1 phase, in our DFT code (96 atoms): 9,847 s on 16 vCPUs (Intel Xeon).", "the phases relaxed again in PBEsol, in our DFT code, with steps from PET-MAD (96 atoms): 44 s on 8 vCPUs (Intel Xeon).", "PBEsol relaxations and responses to fields and strains, for 1 phase, in our DFT code (96 atoms): 6,256 s on 16 vCPUs (Intel Xeon).", "the phases relaxed again in LDA, in our DFT code, with steps from PET-MAD (96 atoms): 69 s on 8 vCPUs (Intel Xeon).", "LDA relaxations and responses to fields and strains, for 1 phase, in our DFT code (96 atoms): 3,642 s on 16 vCPUs (Intel Xeon).", "HSE06 relaxations and responses to fields and strains, for 1 phase, in our DFT code (96 atoms): 214 s on one H100."]}